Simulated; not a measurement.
{"material": "amorphous Ge₁₇S₅₀Te₃₃", "nominal_atomic_percent": {"Ge": 17.0, "S": 50.0, "Te": 33.0}, "how_its_cells_were_made": "A learned potential (a NEP) cooled 6 melts of about 100 atoms (starting temperature 1200 K) at 0.7 K/ps, under 0.3 GPa, and another, PET-MAD, annealed them. VASP, in r²SCAN+rVV10 without spin, then relaxed each glass's atoms and volume at 0 K. The melts were cooled under a load, which was chosen to bring six trial glasses near their measured densities. So fast a quench leaves more disorder than a real glass has, and the composition may really crystallise or unmix.", "cell": "Number 2 of 6. One cell's values scatter about the glass's.", "atoms_in_the_cell": {"Ge": 17, "S": 50, "Te": 33}, "structure": {"method": "A learned potential's quench, last relaxed in r²SCAN+rVV10 by our DFT code.", "cubic_cell_side_angstrom": 14.443, "positions_angstrom": {"Ge": [[0.12, 13.32, 13.02], [5.12, 8.9, 9.28], [2.42, 14.29, 0.77], [1.51, 13.62, 10.45], [13.1, 2.31, 5.41], [3.74, 11.46, 9.32], [8.66, 8.75, 8.81], [10.82, 0.98, 6.87], [4.15, 2.13, 1.14], [6.38, 3.75, 3.53], [4.52, 0.44, 9.41], [10.45, 9.42, 5.97], [1.19, 11.82, 2.81], [0.38, 13.76, 4.88], [1.32, 8.73, 4.55], [13.49, 11.01, 6.6], [12.17, 8.56, 8.73]], "S": [[8.4, 2.88, 3.95], [8.3, 6.82, 7.74], [9.26, 8.9, 4.19], [2.43, 12.07, 0.98], [1.83, 12.34, 8.66], [3.59, 9.71, 10.69], [9.02, 10.42, 7.38], [11.62, 7.68, 6.76], [4.91, 2.99, 5.03], [12.73, 10.71, 8.68], [11.57, 2.34, 12.4], [0.45, 0.59, 14.42], [4.39, 0.39, 7.19], [4.73, 10.39, 7.63], [0.5, 9.68, 2.72], [6.17, 1.73, 10.22], [6.84, 6.35, 12.72], [11.91, 10.84, 5.04], [2.53, 1.14, 10.22], [2.09, 12.52, 12.32], [2.26, 12.56, 4.63], [12.83, 4.34, 4.7], [4.11, 0.58, 13.93], [13.82, 13.23, 6.77], [3.05, 0.88, 2.65], [13.83, 14.02, 11.0], [3.53, 8.29, 4.38], [12.65, 2.09, 7.61], [13.28, 11.83, 14.06], [10.43, 8.48, 10.15], [11.43, 0.95, 4.71], [6.55, 5.95, 3.28], [13.82, 13.11, 2.99], [0.87, 9.7, 6.53], [5.06, 12.93, 10.36], [10.16, 5.74, 2.87], [8.58, 6.06, 11.73], [6.01, 4.53, 13.1], [2.12, 4.92, 9.37], [13.71, 7.37, 9.79], [0.3, 6.77, 4.99], [3.61, 6.72, 11.64], [8.9, 2.06, 7.33], [4.74, 6.88, 8.44], [8.83, 0.13, 14.18], [0.69, 1.53, 4.88], [7.09, 9.28, 10.28], [10.56, 13.38, 7.61], [10.61, 13.76, 0.01], [6.26, 2.61, 1.57]], "Te": [[6.56, 13.87, 6.63], [8.87, 13.93, 3.35], [13.23, 5.94, 1.13], [5.9, 3.92, 9.22], [9.21, 4.01, 5.93], [10.42, 5.91, 13.42], [3.14, 5.84, 2.13], [1.26, 9.0, 13.43], [5.92, 11.75, 5.02], [6.24, 7.24, 6.57], [9.94, 11.68, 11.78], [13.26, 10.04, 12.45], [2.5, 3.95, 0.27], [7.72, 13.14, 12.36], [2.05, 3.32, 7.64], [4.46, 9.57, 2.5], [4.05, 4.48, 11.33], [13.34, 5.14, 8.84], [7.75, 10.71, 0.87], [6.31, 13.21, 2.7], [0.41, 6.43, 13.42], [10.15, 2.39, 10.45], [3.17, 4.68, 5.5], [10.63, 4.92, 9.2], [8.2, 5.96, 1.42], [10.1, 3.29, 14.07], [9.37, 13.91, 9.73], [4.23, 8.01, 0.14], [5.45, 10.43, 13.75], [10.39, 12.16, 1.95], [0.59, 5.0, 3.32], [9.69, 9.56, 13.72], [11.14, 7.93, 2.91]]}}, "density": {"method": "The volume that VASP's r²SCAN+rVV10 gave after the learned potential's quench.", "known_error": "It was about 4% under the measured density in 32 chalcogenide glasses and films.", "g_per_cm3": 3.88}, "thermal_conductivity": {"method": "Calculated by the harmonic theory of Allen and Feldman, in r²SCAN+rVV10 without spin, by our plane-wave PAW DFT code. That relaxed the cell's atoms again at its volume, to 0.003 eV/Å, and found its force constants by perturbation theory, at 300 eV and Γ. They were interpolated to 4×4×4 wavevectors. The long-ranged forces of the Born charges are left out in this cell, where the filled and empty levels at that k-point, which may be a defect's, lie within 0.5 eV, and the levels there are smeared by 0.05 eV. A mode's diffusivity sums its couplings to the others by the heat flux, and we gave that sum's delta function a Gaussian's standard deviation of 0.46 meV, which is four spacings of the lower half of the modes. The modes have Bose–Einstein statistics, and the structure is frozen at every temperature. Anharmonicity, the long free paths of sound waves, any electrons' heat and a film's interfaces are left out.", "known_error": "It usually reads low, and it failed its check on changes. For about 35 chalcogenide glasses and films at room temperature, it gave a median of about 0.75 of the measured value, and 0.6 to 1.15 for eight in ten. Most bulk selenides read about 0.7, as did Ge₂Sb₂Te₅, the best-measured film, while one laboratory's films and two Te-rich glasses mostly read high. It followed the changes among bulk Ge–Ga–Se glasses, but among like tellurides it did worse than assuming none. Other temperatures are unchecked, and many such glasses soften or crystallise below 600 K.", "at_300_k_w_per_m_k": 0.142, "along_x_y_and_z_at_300_k_w_per_m_k": [0.133, 0.159, 0.135], "by_temperature_w_per_m_k": {"100 K": 0.125, "150 K": 0.134, "200 K": 0.139, "250 K": 0.141, "300 K": 0.142, "400 K": 0.144, "500 K": 0.145, "600 K": 0.145}}, "run_times": ["r²SCAN+rVV10 relaxation, perturbation theory and Allen–Feldman sums in our DFT code (100 atoms): 891 s on 16 vCPUs (AMD EPYC)."]}